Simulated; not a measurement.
{"property": "capture of carriers at a defect's level", "host": "α-Al₂O₃", "formula": "Al2O3", "space_group": "R-3c", "defect": "F on a site of O next to Zr on a site of Al", "symbol": "F_O–Zr_Al", "level": "(0/-1)", "method": "Every value is calculated by DFT, and not measured, in our plane-wave PAW DFT code. Each is under its method's name: the screened hybrid HSE06; DD-r²SCAN, which is r²SCAN with a share of 1/ε∞ = 0.322 of unscreened exact exchange; the middle-range hybrid HISS; or plain r²SCAN, whose gap is too narrow. The cell has 190 sites, on r²SCAN's lattice, with one mean-value k-point and smooth cutoffs centred on 510 eV (HSE06 and HISS) and 570 eV (DD-r²SCAN and r²SCAN). Each charge's start came from a search of many sites, shapes and spins in r²SCAN and HSE06, on an earlier build. HSE06 relaxed those starts. To find two states that a downhill path joins, one charge's structure is then given the other charge and relaxed. Each method relaxed both states at those spins, and followed each along the line through the minima, with closed shells kept unpolarised. Lower electronic states were searched for at both minima's structures, and not at the other points. The points take a looser SCF tolerance than the default, which moved a test's energy by under 0.2 meV. Where the carrier leaves its orbital on the defect, the difference of the two curves is extended as a straight line. Levels have Kumagai and Oba's correction (Phys. Rev. B 89, 195205), and count from that method's own band edges. The ions beyond the cell are added, as a second vibration that a point charge displaces, to the relaxation energies, Huang–Rhys factors, light, barriers and cross-sections. Cross-sections follow Alkauskas, Yan and Van de Walle (Phys. Rev. B 90, 075202), on each method's anharmonic curves. All take HSE06's electron–phonon coupling with the bands within 26 meV of the edge, uncorrected for the cell's charge, and a point charge's Sommerfeld factor at HSE06's harmonic mean mass. That analysis is by our own code. There is no spin–orbit coupling, dispersion term, vibrational entropy or narrowing of the gap by vibrations.", "lab_check": {"result": "This kind missed most of the marks that were set before it was compared with measurements. Only its levels passed. The figures are HSE06's, mostly for Si, Ge and GaN, and no gate oxide or silicon nitride was checked.", "levels": "Passed in HSE06 and DD-r²SCAN, and missed in the other two. 55 of 57 were found, and missed by 0.13 eV on average (10% of the gap), and by up to 0.67. DD-r²SCAN's missed by 0.13, HISS's by 0.18 and r²SCAN's by 0.28. Differences within a host missed by 0.14 eV, which is 90% of their mean size, though those over 0.2 eV had the right sign in 93% of pairs. The only three in oxides (Ga₂O₃ and ZnO) were all about 0.4 eV too shallow (34 to 71% of their depth). HSE06's gaps of GaN and AlN are 8% too narrow, and the other hybrids' 5 to 16% too wide. Oxides' gaps may be further off.", "relaxation_energies": "Missed. 20 were too large by 0.17 eV on average (53% of the measured mean), as an offset and not a factor, and the other hybrids' were larger still. In GaN about 0.07 eV of that comes from how the measured ones are defined. Changes within a host were good to 28%, and those over 0.1 eV had the right sign in 96% of pairs. Ten phonon energies were 37% too low, largely as they leave out the ions beyond the cell.", "light": "Missed. All 16 energies were too low, by 0.45 eV on average (17%; DD-r²SCAN's missed by 12% and HISS's by 11%) and by up to 1.3 in ZnO, though changes over 0.2 eV within a host all had the right sign. Ten widths in GaN were within 11% on average, but their order was unreliable.", "cross_sections": "Missed badly. 30 of 44 got a value. The 16 that release under three times their relaxation energy were off by a median factor of 10, and by up to 10⁵. The other 14 were off by a median factor of about 6,000, and by up to 10¹⁰ or more, nearly all too low, as were all 7 at attractive centres.", "barriers": "Missed. The cross-sections' own had a value for only 11, which missed by 0.02 eV on average, or as much as their size. Of the 16 classical barriers on the curves, 8 were under 0.1 eV, and the rest were 0.12 to 2.3 eV. So a high barrier or a small cross-section here doesn't show that the real capture is slow."}, "known_error": "A random sample, of 69 levels of 25 defects, was repeated in HSE06 in a cell about twice as large, at one k-point. In gaps over 2 eV the levels moved by 0.3% of the gap on average, the relaxation energies by 1.5% of their mean and the barriers by 5% of theirs. In narrower gaps those were 1.3%, 7% and 27%, the last mostly in a few cases. Cross-sections typically moved under twofold, but at worst by over 10⁵ (in Ge). By the later, fuller set of those repeats, about one in nine distances between the minima, and one in seven Huang–Rhys factors, moved by 10% or more. Searching 26 crossings in all coordinates changed their barriers by about 20% of their mean, and lowered 5 by over 0.1 eV. In a small cell, VASP's HSE06 repeated 172 sums of the two relaxation energies to 0.3% of their mean in the wider gaps, and to 0.5% in the narrower. In one more it ended in another electronic state, and was 55% higher. A barrier that rests on an extended curve is rough. Searching 61 defects again, with three times the random moves, found a lower state at 7 of their 183 stable charges (4%).", "definitions": "Q is the mass-weighted distance along the straight line from the higher charge's minimum (x = 0) to the lower's (x = 1). A charge's relaxation energy is its energy at the other's structure above its own minimum. Its phonon energy is from the cell's curvature along Q about that minimum, and its Huang–Rhys factor counts the phonons in its relaxation. A barrier on the curves is the least classical energy at which the two states meet, with the carrier at its band's edge. Tunnelling or a crossing off the line can make a real activation energy far lower, and a repulsive centre's field adds to it. Marcus's is (released − λ)²/4λ, for the mean relaxation energy λ, where the two are within twofold. A capture is inverted if it releases more than the final charge's relaxation energy. Light's energies are vertical ones, between the level and that band's edge. They're given where they lie in the gap and both charges keep the carrier on the defect, and don't show that it glows. A width is at half height, for a Gaussian. It takes one vibration along the line for all those in the cell, and so is narrower than they would give wherever soft and stiff ones both take part. A cross-section is for direct capture by many phonons alone, into one final structure, and is the coefficient over √(3kT/m), with the density-of-states mass. It leaves out capture through excited or hydrogen-like states, other vibrations, Auger capture and light, so a real one can be far larger. The carrier is taken to be in its band, though many oxides trap holes by themselves. A host's atom between the sites, with an empty site beside it, has sometimes just swung aside by about 1 Å, with its bonds whole. A small v is a vacancy.", "notes_with_values_in_HSE06_unless_they_name_another_method": ["Some of these results are doubtful; see the notes after them."], "band_gap_eV": {"HSE06": 8.11, "DD-r²SCAN": 10.15, "HISS": 9.45, "r²SCAN": 7.15}, "level_above_valence_band_eV": {"HSE06": 7.4, "DD-r²SCAN": 8.5, "HISS": 8.16, "r²SCAN": 6.6}, "distance_between_the_minima_u½Å": {"HSE06": 1.54, "DD-r²SCAN": 1.61, "HISS": 1.64, "r²SCAN": 1.52}, "longest_move_of_an_atom_Å": {"HSE06": 0.2, "DD-r²SCAN": 0.22, "HISS": 0.21, "r²SCAN": 0.2}, "part_of_each_relaxation_energy_from_ions_beyond_the_cell_eV": 0.39, "states": [{"charge": 0, "net_spin_μB": 0, "structure_in_HSE06": "One F lies 0.58 Å from a 4-fold site of O, with 2 Al at 1.73 to 1.87 Å, 1 Zr at 2.11 Å and 1 O at 2.25 Å. One Zr lies on a 6-fold site of Al, with 5 O at 2.03 to 2.21 Å, 1 F at 2.11 Å and 1 Al at 2.60 Å. Those two atoms are 2.11 Å apart.", "relaxation_energy_eV": {"HSE06": 1.16, "DD-r²SCAN": 1.24, "HISS": 1.23, "r²SCAN": 1.16}, "phonon_energy_meV": {"HSE06": 53, "DD-r²SCAN": 53, "HISS": 52, "r²SCAN": 53}, "Huang_Rhys_factor": {"HSE06": 18.0, "DD-r²SCAN": 20.0, "HISS": 20.0, "r²SCAN": 18.0}}, {"charge": -1, "net_spin_μB": 1, "structure_in_HSE06": "One F lies 0.70 Å from a 4-fold site of O, with 2 Al at 1.71 to 1.85 Å, 1 Zr at 2.12 Å and 1 O at 2.23 Å. One Zr lies on a 6-fold site of Al, with 5 O at 2.11 to 2.24 Å, 1 F at 2.12 Å and 1 Al at 2.57 Å. Those two atoms are 2.12 Å apart.", "relaxation_energy_eV": {"HSE06": 1.08, "DD-r²SCAN": 1.14, "HISS": 1.14, "r²SCAN": 1.04}, "phonon_energy_meV": {"HSE06": 50, "DD-r²SCAN": 51, "HISS": 50, "r²SCAN": 50}, "Huang_Rhys_factor": {"HSE06": 17.0, "DD-r²SCAN": 18.0, "HISS": 19.0, "r²SCAN": 16.0}}], "electron_capture": {"reaction": "F_O–Zr_Al(0) + e⁻ → F_O–Zr_Al(-1)", "centre": "neutral", "energy_released_eV": {"HSE06": 0.71, "DD-r²SCAN": 1.65, "HISS": 1.29, "r²SCAN": 0.55}, "barrier_rests_on_an_extended_curve_in": "DD-r²SCAN", "barrier_on_the_curves_eV": {"HSE06": 0.03, "DD-r²SCAN": 0.05, "HISS": 0.01, "r²SCAN": 0.07}, "Marcus's_barrier_eV": {"HSE06": 0.04, "DD-r²SCAN": 0.04, "HISS": 0.0, "r²SCAN": 0.07}, "emitted_light_eV": {"DD-r²SCAN": 0.51, "HISS": 0.15}, "absorbed_light_that_frees_the_carrier_eV": {"HSE06": 1.88, "DD-r²SCAN": 2.89, "HISS": 2.52, "r²SCAN": 1.7}, "direct_multiphonon_cross_section_at_300_K_cm²": {"HSE06": 1.9e-16, "DD-r²SCAN": 1.9e-16, "HISS": 5.3e-16, "r²SCAN": 6.3e-17}, "its_range_among_the_hybrids_in_decades": 0.4, "in_HSE06": {"coupling_eV_per_u½Å": 0.014, "coupling_taken_at": "F_O–Zr_Al(-1)", "Sommerfeld_factor_at_300_K": 1.0, "coefficient_at_300_K_cm³_per_s": 3.6e-09, "cross_section_cm²": {"150 K": 2.7e-16, "450 K": 1.6e-16}, "its_activation_energy_near_300_K_eV": -0.01}}, "hole_capture": {"reaction": "F_O–Zr_Al(-1) + h⁺ → F_O–Zr_Al(0)", "centre": "attractive", "energy_released_eV": {"HSE06": 7.4, "DD-r²SCAN": 8.5, "HISS": 8.16, "r²SCAN": 6.6}, "barrier_on_the_curves_eV": {"HSE06": "over 2.5", "DD-r²SCAN": "over 2.5", "HISS": "over 2.5", "r²SCAN": "over 2.5"}, "Marcus's_barrier_eV": {"HSE06": "over 2.5", "DD-r²SCAN": "over 2.5", "HISS": "over 2.5", "r²SCAN": "over 2.5"}, "emitted_light_eV": {"HSE06": 6.24, "DD-r²SCAN": 7.26, "HISS": 6.93, "r²SCAN": 5.45}, "its_width_at_0_K_eV": {"HSE06": 0.68, "DD-r²SCAN": 0.69, "HISS": 0.69, "r²SCAN": 0.68}, "absorbed_light_that_frees_the_carrier_eV": {"DD-r²SCAN": 9.64, "HISS": 9.3}, "doubts_on_the_cross_section": "In HSE06 the capture releases over three times its relaxation energy, where one vibration gives far too little, and other routes usually take over. An attractive centre often captures much faster through its hydrogen-like states.", "direct_multiphonon_cross_section_at_300_K_cm²": {"HSE06": "under 1e-24", "DD-r²SCAN": "under 1e-24", "HISS": "under 1e-24", "r²SCAN": "under 1e-24"}, "in_HSE06": {"coupling_eV_per_u½Å": 0.0066, "coupling_taken_at": "F_O–Zr_Al(0)", "Sommerfeld_factor_at_300_K": 15.0}}, "agreement_between_methods": {"the_level_lies": {"in the gap's upper half": "HSE06, DD-r²SCAN, HISS and r²SCAN"}, "the_lower_barrier_on_the_curves_is": {"the electron's": "HSE06, DD-r²SCAN, HISS and r²SCAN"}, "the_electron's_capture_is": {"not inverted": "HSE06 and r²SCAN", "inverted": "DD-r²SCAN and HISS"}, "the_hole's_capture_is": {"inverted": "HSE06, DD-r²SCAN, HISS and r²SCAN"}, "range_of_λ_among_the_hybrids_as_percent_of_its_mean": 6}, "atoms_in_HSE06": {"orbital_that_takes_the_carrier": "By Löwdin's projections at x = 0.5 and one k-point, which can make like atoms differ, it has 83% on Zr1 (mostly d), and 0% on the half of the atoms that is furthest from the defect.", "bonds_and_near_distances_that_change_most_Å_from_0_to_-1": ["Al3–O9 2.102 → 2.293", "O1–Zr1 2.033 → 2.111", "O9–Al4 1.869 → 1.794", "Al2–O9 2.029 → 1.956", "Al3–O8 2.133 → 2.202", "Al2–O6 1.902 → 1.970"], "columns": "atom | place at x = 0, in Å from the defect's middle | move to x = 1, in Å | moments at x = 0 and 1, in μB | Bader charges likewise", "nearest_atoms": ["F1 | -0.29 -0.75 0.68 | 0.07 0.09 0.13 | 0.00 0.03 | -0.93 -0.96", "Zr1 | 0.29 0.75 -0.68 | 0.02 -0.02 -0.01 | 0.00 0.67 | 1.65 1.34", "Al1 | 0.61 -2.14 1.17 | -0.02 0.01 -0.01 | 0.00 0.01 | 2.59 2.59", "Al2 | -1.94 -0.62 1.54 | -0.01 0.04 -0.07 | 0.00 0.01 | 2.59 2.60", "O1 | -0.38 2.47 0.18 | -0.01 0.05 0.01 | 0.00 0.04 | -1.64 -1.69", "O2 | 1.27 -0.49 -2.09 | 0.04 -0.02 -0.08 | 0.00 0.04 | -1.65 -1.68", "O3 | -1.08 0.88 -2.33 | 0.04 0.02 -0.03 | 0.00 0.01 | -1.68 -1.69", "O4 | 2.25 0.62 0.22 | 0.02 0.00 0.02 | 0.00 0.01 | -1.67 -1.68", "O5 | 1.16 2.15 -2.15 | 0.02 0.02 -0.02 | 0.00 0.02 | -1.67 -1.68", "O6 | -0.97 -2.00 2.43 | 0.00 0.00 -0.01 | 0.00 0.00 | -1.71 -1.71", "O7 | 1.29 -0.74 2.42 | 0.04 0.00 0.05 | 0.00 0.00 | -1.72 -1.72", "O8 | -2.58 -1.81 0.18 | -0.02 -0.03 0.03 | 0.00 0.00 | -1.73 -1.74", "Al3 | -1.87 -0.52 -1.36 | 0.06 -0.01 -0.01 | 0.00 0.02 | 2.42 2.12", "O9 | -2.60 0.72 0.17 | -0.16 0.03 0.11 | 0.00 0.04 | -1.73 -1.75", "Al4 | -4.25 0.82 -0.69 | -0.02 -0.01 0.02 | 0.00 0.00 | 2.59 2.59"]}, "curves_in_HSE06": {"columns": "x | Q in u½Å | the cell's energy in eV above its own minimum, of F_O–Zr_Al(0) | of F_O–Zr_Al(-1). Brackets mark a point that the curve leaves out, as one charge's electrons are changing their state there or before it, and a dash one that wasn't obtained.", "points": ["-1.76 | -2.71 | 2.597 | –", "-1.30 | -2.00 | 1.405 | –", "-0.86 | -1.33 | 0.606 | –", "-0.42 | -0.65 | 0.144 | (1.273)", "0.00 | 0.00 | 0.000 | 0.687", "0.25 | 0.39 | 0.049 | 0.395", "0.50 | 0.77 | 0.195 | 0.178", "0.75 | 1.16 | 0.436 | 0.045", "1.00 | 1.54 | 0.769 | 0.000", "1.44 | 2.23 | 1.581 | 0.142", "1.91 | 2.95 | 2.738 | 0.601", "2.39 | 3.69 | 4.235 | 1.400", "2.90 | 4.47 | 6.140 | 2.600"]}, "host_crystal": {"primitive_cell_Å": ["-4.7596 0.0000 0.0000", "2.3798 -4.1219 0.0000", "-2.3798 1.3740 4.3321"], "supercell_matrix": [[-2, -3, -1], [0, 2, -1], [3, 0, -1]], "nearest_image_Å": 12.7, "means_over_directions_in_r²SCAN": {"optical_permittivity": 3.1, "static_permittivity": 10.1, "mean_longitudinal_optical_phonon_meV": 108}, "masses_of_one_band_and_valley_in_HSE06": {"electron": {"density_of_states": 0.38, "harmonic_mean": 0.38}, "hole": {"density_of_states": 2.1, "harmonic_mean": 0.9}}}, "notes_on_the_results": {"notes_with_values_in_HSE06_unless_they_name_another_method": ["In the search for starts F_O–Zr_Al(0) had another spin within 0.1 eV, so its spin is undecided.", "In r²SCAN the search's lowest F_O–Zr_Al(0) had a net spin of 2 μB, but that method's values here are at HSE06's spin.", "At its own structure F_O–Zr_Al(0) has a lower electronic state than the one whose values are given: by 0.02 eV in DD-r²SCAN (net spin 0 μB).", "This F_O–Zr_Al(-1) lies 0.74 eV above the lowest that was found at that charge, and so is metastable. The level between the two charges' lowest states is at 6.66 eV from the valence band's edge.", "In DD-r²SCAN and r²SCAN the carrier changes its orbital on the defect between the minima. The curves keep to one orbital, so barriers beyond that change are less sure."]}, "run_times": ["HSE06 relaxation and search for lower electronic states in our DFT code, 4 runs (190 atoms): 26 to 58 s each on one H100.", "HSE06 in our DFT code: both charges' relaxations, the points of both curves, and the searches for lower electronic states (190 atoms): 215 s on one H100.", "HSE06 relaxation of the perfect supercell, and band edges in the primitive cell, in our DFT code (190 atoms): 22 s on one H200.", "HSE06 electron–phonon couplings with the band edges in our DFT code (190 atoms): 121 s on one H100.", "DD-r²SCAN in our DFT code: both charges' relaxations, the points of both curves, and the searches for lower electronic states (190 atoms): 645 s on one H100.", "DD-r²SCAN relaxation of the perfect supercell, and band edges in the primitive cell, in our DFT code (190 atoms): 15 s on one H100.", "HISS in our DFT code: both charges' relaxations, the points of both curves, and the searches for lower electronic states (190 atoms): 360 s on one H100.", "HISS relaxation of the perfect supercell, and band edges in the primitive cell, in our DFT code (190 atoms): 28 s on one H200.", "r²SCAN in our DFT code: both charges' relaxations, the points of both curves, and the searches for lower electronic states (190 atoms): 1,251 s on 32 vCPUs (AMD EPYC 9755).", "r²SCAN relaxation of the perfect supercell, and band edges in the primitive cell, in our DFT code (190 atoms): 20 s on 32 vCPUs (Intel Xeon)."]}